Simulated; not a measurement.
{"formula": "Sr2RhPtIn4", "space_group": "Amm2", "property": "electric field gradients and quadrupole couplings", "method": {"name": "r²SCAN", "program": "dft", "known_error": "These runs use's own PAW data, which differ from the ground state's."}, "notes": ["The gradients are for atoms at rest. Vzz is the tensor's principal value of largest size. A coupling is the size of eQVzz/h, for the isotope's tabulated quadrupole moment Q (Stone, IAEA, INDC(NDS)-0833, 2021). A site's number counts its element's sites in the structure's order.", "Spin–orbit coupling is left out, which can move the gradients at and beside Pt and In. In our tests it moved some heavy elements' by next to nothing, and Bi's in Bi₂Se₃ by over half.", "We haven't compared a gradient at Pt with measurement, so the known error doesn't cover it."], "caution": "Some of these results are doubtful; see the notes after them.", "structure": {"cell": {"a": 7.958, "b": 4.478, "c": 10.948}, "sites": [["Sr", "2a", 0, 0, 0], ["Sr", "2b", 0.5, 0, 0.1178], ["Rh", "2a", 0, 0, 0.2755], ["Pt", "2b", 0.5, 0, 0.8381], ["In", "4c", 0.1922, 0, 0.714], ["In", "4c", 0.3013, 0, 0.4013]], "relaxed_in": "r²SCAN", "starting_structure": "a calculated one from the Open Quantum Materials Database"}, "values": {"sites": {"Sr1": {"Vzz_1e21_V_per_m2": 6.18, "asymmetry": 0.83, "isotope": "87Sr", "quadrupole_coupling_size_MHz": 45.6, "highest_NQR_line_MHz": 7.15}, "Sr2": {"Vzz_1e21_V_per_m2": 6.03, "asymmetry": 0.92, "isotope": "87Sr", "quadrupole_coupling_size_MHz": 44.4, "highest_NQR_line_MHz": 6.88}, "Rh": {"Vzz_1e21_V_per_m2": 5.89, "asymmetry": 0.03}, "Pt": {"Vzz_1e21_V_per_m2": 19.4, "asymmetry": 0.28, "Vzz_axis": "along c (towards a neighbouring Sr)"}, "In1": {"Vzz_1e21_V_per_m2": 10.6, "asymmetry": 0.18, "isotope": "115In", "quadrupole_coupling_size_MHz": 198, "highest_NQR_line_MHz": 32.9}, "In2": {"Vzz_1e21_V_per_m2": 9.38, "asymmetry": 0.54, "isotope": "115In", "quadrupole_coupling_size_MHz": 175, "highest_NQR_line_MHz": 28.5}}}, "ground_state": {"method": "r²SCAN", "program": "dft", "energy_above_hull_meV_per_atom": 0, "magnetic_order": "none"}, "notes_on_the_results": {"notes": ["By Löwdin's projections in the DFT code, Pt's d orbitals hold 9.11 electrons, and dxy + dx²−y² − (dxz + dyz)/2 − dz² is −0.07, with z along the axis of Vzz. These counts move charge from anions to cations, so they compare only between sites with like neighbours, and to about 0.03 electron. A positive imbalance makes Vzz more positive, but uneven p orbitals, which aren't counted, often outweigh it.", "The gradient at Pt is what is left of large parts that cancel.", "At Sr1, Sr2, Rh, In1 and In2, a coarser mesh of k-points may change the gradient by up to a quarter, or by 0.04 × 10²¹ V/m² where it is small.", "Where the asymmetry is near 1, Vzz's sign and axis say little."]}, "run_times": {"this_property": ["r²SCAN single point with electric field gradients (8 atoms, 2,160 k-points): 95 s on 4 vCPUs (Intel Xeon).", "r²SCAN single point with electric field gradients on a coarser k-mesh as a check (8 atoms, 960 k-points): 2.0 min on 4 vCPUs (Intel Xeon).", "r²SCAN single point (8 atoms, 480 k-points): 53 s on 4 vCPUs (AMD EPYC).", "Together these used 18 vCPU-minutes."]}}